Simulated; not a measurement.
{"formula": "NaYb(CO3)2", "space_group": "Pmc2_1", "property": "refractive index and optical absorption", "method": {"name": "r²SCAN by independent particles, moved to HSE06's gap, without excitons, local fields, phonons or spin–orbit coupling", "program": "dft", "known_error": "We have no test on compounds of ytterbium, and in our tests on 54 other crystals with direct gaps over 1.2 eV, it missed the refractive index measured below the gap by 3% on average."}, "notes": ["Spin–orbit coupling, which is left out, splits a partly filled f shell, and may change the gap and this spectrum markedly.", "The onsets share the error of HSE06's gap. We have no test on such magnets, and in our tests on 44 magnetic insulators of 3d metals HSE06 missed the measured gap by 0.7 eV on average.", "The remaining notes are on the crystal's structure and ground state.", "r²SCAN binds trivalent Yb too weakly, by about 0.6 eV for each Yb atom beyond its usual error, and divalent YbCl₂ by 0.4, in our tests against measurement. It also puts Yb's filled 4f levels too high, which narrows the gap of a compound of divalent Yb or closes it.", "Beside the open 4f shell of trivalent Ce, Eu or Yb, the gap in r²SCAN usually opens at the 4f levels, and was 4 to 8 times too narrow in our tests on five oxides.", "r²SCAN can choose the wrong magnetic order, or give one to a crystal that really has none."], "caution": "Some of these results are doubtful; see the notes after them.", "structure": {"cell": {"a": 5.051, "b": 6.285, "c": 6.746}, "sites": [["Na", "2a", 0, 0.0341, 0], ["Yb", "2b", 0.5, 0.3612, 0.3075], ["C", "2a", 0, 0.4771, 0.9771], ["C", "2b", 0.5, 0.0792, 0.7155], ["O", "2a", 0, 0.3422, 0.3932], ["O", "2b", 0.5, 0.2658, 0.6374], ["O", "4c", 0.2251, 0.3862, 0.0115], ["O", "4c", 0.2869, 0.0213, 0.2538]], "relaxed_in": "r²SCAN", "starting_structure": "a guess, made by putting other elements into another crystal's structure, and relaxing or resizing it with learned potentials"}, "values": {"refractive_index_at_long_wavelengths": 1.76, "electronic_permittivity": 3.08, "refractive_index_at_589_nm": 1.82, "refractive_index_at_589_nm_by_polarisation": {"along a": 1.85, "along b": 1.93, "along c": 1.66}, "birefringence_at_long_wavelengths": 0.216, "birefringence_at_589_nm": 0.269, "abbe_number": 12, "onset_of_direct_absorption_at_1_per_μm_eV": 3.25, "onset_above_band_gap_eV": 0.0, "onset_of_direct_absorption_at_10_per_μm_eV": 3.33, "direct_absorption_at_589_nm_per_μm": 0, "efficiency_of_an_ideal_solar_cell_0.5_μm_thick_by_direct_absorption_percent": 2.5}, "ground_state": {"method": "r²SCAN", "program": "dft", "energy_above_hull_meV_per_atom": 31, "magnetic_order": "antiferromagnetic"}, "notes_on_the_results": {"notes": ["The shift to HSE06's gap, of 2.80 eV, is probably set by d or f levels. It would then be false for the other transitions, and this spectrum far from the real one.", "Every transition is moved up by 2.80 eV, which makes the least direct gap 3.25 eV, as in HSE06. That is also its band gap.", "The transition across r²SCAN's least direct gap is forbidden or nearly so: its Kane energy 2|p|²/m is under 0.01 eV. No transition at that point up to 3.0 eV higher has a mean Kane energy of 1 eV. But absorption is strong just above that gap, so the transition across the least direct gap doesn't describe the edge.", "The polarisations' onsets lie close together: their spread, from where one reaches 1 per μm to where all do, is 0.01 eV.", "Up to 10 eV, the mean ε₂, smoothed by 0.1 eV, has peaks of 3.0 at 3.8 eV and 0.37 at 4.6 eV.", "The shift exceeds the gap that it corrects, so the strength of the absorption near the edge is uncertain. Where that absorption is strong, the index is uncertain too, even at long wavelengths. In a magnet one shift for all transitions is crude, and those within an ion's own shell, which colour many such crystals, are missing. Local fields, which are strong in a molecule or a molecular ion, would lower the index most along its bonds, and can halve the birefringence, though they hardly changed a carbonate's. r²SCAN misplaces the f levels of Yb, so the transitions from or to them are unreliable.", "The remaining notes are on the crystal's structure and ground state.", "The crystal lies 31 meV per atom above another structure of this formula, one from our own calculations in space group R-3.", "The ground state's band edges weren't searched for again with spin–orbit coupling, so its gap with that may be too wide."]}, "run_times": {"this_property": ["HSE06 single point with band energies (40 atoms, 18 k-points, bands at 8 k-points, spin-polarised): 25 min on 16 vCPUs (Intel Xeon).", "r²SCAN single point with independent-particle optics, 2 runs (40 atoms, 90 k-points, spin-polarised): 6.1 min (1 k-point for the optics, 65 empty bands) and 24 min (121 empty bands, k·p interpolation between the k-points) on 16 vCPUs.", "Together these used 15 vCPU-hours."]}}